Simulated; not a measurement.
{"formula": "BaAg2Ge2", "space_group": "I4/mmm", "property": "electric field gradients and quadrupole couplings", "method": {"name": "r²SCAN", "program": "dft", "known_error": "In our tests on 74 crystals, 83 quadrupole couplings of various elements lay typically 10% from the measured ones, and within 25% four times in five, though small ones can be far off."}, "notes": ["The gradients are for atoms at rest. Vzz is the tensor's principal value of largest size. A coupling is the size of eQVzz/h, for the isotope's tabulated quadrupole moment Q (Stone, IAEA, INDC(NDS)-0833, 2021)."], "caution": "Some of these results are doubtful; see the notes after them.", "values": {"sites": {"Ba": {"Vzz_1e21_V_per_m2": 3.83, "asymmetry": 0.0, "Vzz_axis": "along c", "isotope": "137Ba", "quadrupole_coupling_size_MHz": 21.8, "highest_NQR_line_MHz": 10.9}, "Ag": {"Vzz_1e21_V_per_m2": null}, "Ge": {"Vzz_1e21_V_per_m2": 4.16, "asymmetry": 0.0, "isotope": "73Ge", "quadrupole_coupling_size_MHz": 19.7, "highest_NQR_line_MHz": 3.29}}}, "structure": {"cell": {"a": 4.63, "c": 10.727}, "sites": [["Ba", "2a", 0, 0, 0], ["Ag", "4d", 0, 0.5, 0.25], ["Ge", "4e", 0, 0, 0.3831]], "relaxed_in": "r²SCAN", "starting_structure": "a measured one from the Crystallography Open Database"}, "ground_state": {"method": "r²SCAN", "program": "dft", "energy_above_hull_meV_per_atom": 17, "magnetic_order": "none"}, "notes_on_the_results": {"notes": ["In 10²¹ V/m², Vzz comes out as +0.18 (asymmetry 0.00) at Ag. That isn't given as a value, since it changes much with the k-points.", "At Ge, a coarser mesh of k-points may change the gradient by up to a quarter, or by 0.04 × 10²¹ V/m² where it is small."]}, "run_times": {"this_property": ["r²SCAN single point with electric field gradients (5 atoms, 3,888 k-points): 8 s on 16 vCPUs (AMD EPYC).", "r²SCAN single point with electric field gradients (5 atoms, 1,600 k-points): 8 s on 4 vCPUs (AMD EPYC).", "Together these used 2.7 vCPU-minutes."]}}